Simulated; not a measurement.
{"formula": "ScZrFe4", "space_group": "F-43m", "property": "Bader charges", "method": {"name": "r²SCAN, with Bader's analysis of the density", "program": "our DFT code", "known_error": "In our tests on over 100 crystals, our DFT code's and VASP's mean charges of an element differed by 0.01 e in the median, and by about 0.3 e at most, in perchlorates, where our DFT code's match a calculation with all the electrons."}, "notes": ["A Bader charge is not an oxidation state: in a salt it's usually smaller, and in an alloy it also counts how the atoms share the space.", "Our own script averages the atoms' charges, and gives any maximum of the density on a bond between two like atoms of a non-metal or metalloid to those atoms.", "Electrons between the atoms, as in an electride, count as an atom's unless the density has a maximum there.", "The remaining notes are on the crystal's structure and ground state.", "r²SCAN can give a metal moments that are too large, or that the real one lacks, and can choose the wrong order."], "structure": {"cell": {"a": 7.07}, "sites": [["Sc", "4a", 0, 0, 0], ["Zr", "4c", 0.25, 0.25, 0.25], ["Fe", "16e", 0.6253, 0.6253, 0.6253]], "relaxed_in": "r²SCAN", "starting_structure": "a calculated one from the Materials Project"}, "values": {"mean_charges_e": {"Sc": 1.43, "Zr": 1.28, "Fe": -0.68}, "mean_basin_volumes_Å3": {"Sc": 10.9, "Zr": 15.1, "Fe": 15.6}}, "ground_state": {"method": "r²SCAN", "program": "our DFT code", "energy_above_hull_meV_per_atom": 0, "magnetic_order": "ferrimagnetic"}, "run_times": {"this_property": ["Our DFT code, r²SCAN single point with Bader charges (6 atoms, 1,024 k-points, spin-polarised): 37 s on 4 vCPUs (AMD EPYC)."]}}